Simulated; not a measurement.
{"formula": "Ge4SeS3", "space_group": "P-1", "property": "a dopant's or impurity's charge states, levels and formation energy", "of": {"defect": "interstitial Cr"}, "series": ["Guests between the atoms in Ge4SeS3 (P-1)", "Cr between the atoms in different crystals"], "results": {"r²SCAN+rVV10": {"method": {"name": "r²SCAN+rVV10 supercell at one k-point, searched from several starting structures in PBEsol, with more supplied afterwards, corrected for its size, and set against HSE06's band edges, with the energies of the states that are stable or nearly so from a larger supercell of 144 atoms at four k-points", "program": "VASP 6.6.1 for the supercells and the alignment of the band edges, and our DFT code for the host's permittivities, gap in HSE06 and competing phases, with our own scripts for the search, the relaxations and the size correction", "known_error": "As it's run here, against 10 measured levels of interstitials (all in Si or Ge), this method was 0.08 eV off on average, or 7% of the gap (18% at worst), where guessing mid-gap is 27% off. Any that it didn't find in the gap (2) count as at its edge. That passed our mark. The tests of the method as it's run here weren't blind: the calculation, and our rules for which values count, were refined after results on those cases had been seen, though nothing was fitted to them. Formation energies were checked only for 8 interstitial 3d metals in Si, and were 0.43 eV (16%) from measured ones on average, and mostly too low.", "formation_energies": "They are VASP's, all raised by 0.03 eV, which is our DFT code's difference from it on single points at a charge of +1, each with its own elements. That is because VASP's PAW files here are lighter."}, "values": {"host_band_gap_in_HSE06_eV": 1.62, "stable_charges": [3, 2, 1, 0, -1], "transition_levels": [{"charges": "+3/+2", "above_valence_band_eV": 0.28, "below_conduction_band_eV": 1.34}, {"charges": "+2/+1", "above_valence_band_eV": 0.56, "below_conduction_band_eV": 1.05}, {"charges": "+1/0", "above_valence_band_eV": 0.99, "below_conduction_band_eV": 0.63}, {"charges": "0/-1", "above_valence_band_eV": 1.14, "below_conduction_band_eV": 0.47}], "formation_energy_with_fermi_level_at_valence_band_top_eV": {"+4": 1.77, "+3": 1.2, "+2": 1.47, "+1": 2.04, "0": 3.02, "-1": 4.17, "-2": 5.96, "-4": 9.97}, "formation_energy_with_fermi_level_in_mid_gap_eV": 2.85, "growth_for_these_energies": {"favours_the_defect": "most", "chemical_potentials_from_elements_at_0_K_eV": {"Cr": -1.76}, "in_equilibrium_with": ["the phases into which the crystal would decompose, in its place", "elemental Ge", "solid GeS₂ from the Materials Project", "solid Cr₂S₃ from the Materials Project"]}, "unpaired_electrons": {"+3": 3, "+2": 4, "+1": 5, "0": 4, "-1": 5}, "capture_of_a_carrier": {"check_of_the_relaxation_energy": {"method": "r²SCAN+rVV10 in VASP, on its own structures, corrected for each cell's size", "in_the_first_supercell_at_one_k_point_eV": 0.15, "in_144_atoms_with_four_k_points_eV": 0.23}, "doubt": "In r²SCAN+rVV10 a larger supercell with four k-points makes the relaxation energy 53% higher. Neither cell's value is known to be right. This capture's own is the first cell's, so it and the distance, Huang–Rhys factor, barrier and emission that go with it can't be trusted. The zero-phonon line doesn't depend on it.", "charge_before": 0, "captures": "hole", "zero_phonon_line_eV": 0.99, "relaxation_energy_eV": 0.15, "huang_rhys_factor": null, "classical_barrier_to_nonradiative_capture_eV": null, "emission_peak_if_radiative_eV": null, "emission_width_at_300_K_eV": null}}, "bader_charges": {"method": "Bader's partition of r²SCAN+rVV10's density in our DFT code, on VASP's structures and spins, in units of e. They are usually much smaller than formal charges.", "by_the_cell's_charge": {"+3": {"guest": 1.14, "nearest_neighbours": [{"element": "Ge", "count": 3, "mean_charge": 0.78, "in_the_perfect_crystal": 0.82}, {"element": "S", "count": 3, "mean_charge": -0.87, "in_the_perfect_crystal": -0.86}]}, "+2": {"guest": 1.13, "nearest_neighbours": [{"element": "Ge", "count": 2, "mean_charge": 0.73, "in_the_perfect_crystal": 0.83}, {"element": "Se", "count": 1, "mean_charge": -0.71, "in_the_perfect_crystal": -0.68}, {"element": "S", "count": 3, "mean_charge": -0.9, "in_the_perfect_crystal": -0.86}]}, "+1": {"guest": 0.91, "nearest_neighbours": [{"element": "Ge", "count": 3, "mean_charge": 0.7, "in_the_perfect_crystal": 0.8}, {"element": "Se", "count": 1, "mean_charge": -0.76, "in_the_perfect_crystal": -0.68}, {"element": "S", "count": 2, "mean_charge": -0.93, "in_the_perfect_crystal": -0.86}]}, "0": {"guest": 0.94, "nearest_neighbours": [{"element": "Ge", "count": 3, "mean_charge": 0.56, "in_the_perfect_crystal": 0.8}, {"element": "Se", "count": 1, "mean_charge": -0.74, "in_the_perfect_crystal": -0.68}, {"element": "S", "count": 2, "mean_charge": -0.94, "in_the_perfect_crystal": -0.86}]}, "−1": {"guest": 0.91, "nearest_neighbours": [{"element": "Ge", "count": 1, "mean_charge": 0.33, "in_the_perfect_crystal": 0.8}, {"element": "Se", "count": 1, "mean_charge": -0.78, "in_the_perfect_crystal": -0.68}, {"element": "S", "count": 2, "mean_charge": -0.97, "in_the_perfect_crystal": -0.86}]}}}, "second_code": {"method": "Our DFT code repeated the stable states in r²SCAN+rVV10 as single points on VASP's structures and spins, with its own PAW files and its own energies of the elements. It then searched each for a lower electronic state, with the spin free and the atoms held. The structures, the band edges, any change in a larger supercell and any hydrogen-like estimate are taken from the first calculation, so those aren't checked.", "levels_above_valence_band": {"(+3/+2)": {"VASP_eV": 0.28, "dft_eV": 0.31, "difference_as_percent_of_the_gap": 1.7}, "(+2/+1)": {"VASP_eV": 0.56, "dft_eV": 0.56, "difference_as_percent_of_the_gap": -0.1}, "(+1/0)": {"VASP_eV": 0.99, "dft_eV": 1.0, "difference_as_percent_of_the_gap": 0.9}, "(0/−1)": {"VASP_eV": 1.14, "dft_eV": 1.16, "difference_as_percent_of_the_gap": 1.3}}, "formation_energy_from_the_elements_in_mid_gap": {"VASP_eV": 1.05, "dft_eV": 1.08, "difference_as_percent": 2.9}, "search_by_charge": {"+3": "It found no state more than 0.05 eV lower.", "+2": "It found no state more than 0.05 eV lower.", "+1": "It found no state more than 0.05 eV lower.", "0": "It found no state more than 0.05 eV lower.", "−1": "It found no state more than 0.05 eV lower."}}}, "HSE06": {"method": {"name": "HSE06 supercell at one k-point, with the atoms relaxed from where r²SCAN+rVV10 left them after a search in PBEsol, and also from where the other hybrid did, and from the structures that were supplied afterwards, and corrected for its size, with r²SCAN+rVV10's changes of energy in a larger supercell of 144 atoms at four k-points", "program": "Our DFT code, after the semilocal runs in VASP 6.6.1, with our own scripts for the search, the relaxations and the size correction", "known_error": "As it's run here, against 9 measured levels of interstitials (all in Si or Ge), this method was 0.13 eV off on average, or 12% of the gap (28% at worst), where guessing mid-gap is 26% off. Any that it didn't find in the gap (2) count as at its edge. That missed our pass mark, since it lacked over a fifth of the levels. It gave no value for 1 more. The tests of the method as it's run here weren't blind: the calculation, and our rules for which values count, were refined after results on those cases had been seen, though nothing was fitted to them."}, "values": {"host_band_gap_eV": 1.64, "stable_charges": null, "transition_levels": [{"charges": "+3/+2", "above_valence_band_eV": 0.18, "below_conduction_band_eV": 1.45}, {"charges": "+2/+1", "above_valence_band_eV": 0.59, "below_conduction_band_eV": 1.04}, {"charges": "+1/-1", "above_valence_band_eV": null, "below_conduction_band_eV": null}]}}, "DD-RSH-CAM": {"method": {"name": "DD-RSH-CAM supercell at one k-point, with the atoms relaxed from where r²SCAN+rVV10 left them after a search in PBEsol, and from the structures that were supplied afterwards, and corrected for its size, with r²SCAN+rVV10's changes of energy in a larger supercell of 144 atoms at four k-points", "program": "Our DFT code, after the semilocal runs in VASP 6.6.1, with our own scripts for the search, the relaxations and the size correction", "known_error": "As it's run here, against 9 measured levels of interstitials (all in Si or Ge), this method was 0.23 eV off on average, or 20% of the gap (54% at worst), and mostly too high, where guessing mid-gap is 26% off. Any that it didn't find in the gap (2) count as at its edge. That missed our pass mark, since it lacked over a fifth of the levels. It gave no value for 1 more. The tests of the method as it's run here weren't blind: the calculation, and our rules for which values count, were refined after results on those cases had been seen, though nothing was fitted to them."}, "values": {"host_band_gap_eV": 1.57, "stable_charges": [2, 1, -1], "transition_levels": [{"charges": "+2/+1", "above_valence_band_eV": 0.76, "below_conduction_band_eV": 0.81}, {"charges": "+1/-1", "above_valence_band_eV": 1.05, "below_conduction_band_eV": 0.53}], "capture_of_a_carrier": {"check_of_the_relaxation_energy": {"method": "r²SCAN+rVV10 in VASP, on its own structures, corrected for each cell's size", "in_the_first_supercell_at_one_k_point_eV": 0.32, "in_144_atoms_with_four_k_points_eV": 0.34}, "charge_before": 2, "captures": "electron", "zero_phonon_line_eV": 0.81, "relaxation_energy_eV": null, "mean_phonon_energy_meV": null, "huang_rhys_factor": null, "classical_barrier_to_nonradiative_capture_eV": null, "emission_peak_if_radiative_eV": null, "emission_width_at_300_K_eV": null}}}}, "formation_energy_from_the_elements_in_mid_gap": {"about": "The guest comes from its element at 0 K, and any atom that it replaces returns to its own, so no compound limits their chemical potentials. The Fermi level is in the middle of HSE06's gap, and each method has its own lowest charge there. The elements have r²SCAN's structures and magnetic orders in each method, but for weak moments and moves worth under 0.05 eV, and any change that r²SCAN found in a larger supercell is added in each. Unless it's noted otherwise, the r²SCAN and rev-vdW-DF2 values are VASP's, shifted by our DFT code's difference from it on single points in r²SCAN. The HSE06 value comes from the same code and supercells as its levels, with no dispersion forces. The rev-vdW-DF2 value comes from single points in VASP on r²SCAN's structures and spins, at each charge within 0.5 eV of the lowest in r²SCAN. HSE06's and rev-vdW-DF2's formation energies haven't been checked against measurements. The charge in mid-gap is +1 in r²SCAN+rVV10, 0 in rev-vdW-DF2.", "r²SCAN+rVV10": {"program": "VASP, shifted towards our DFT code", "charge": 1, "energy_eV": 1.08}, "HSE06": {"no_value": "It isn't settled in this method."}, "rev-vdW-DF2": {"program": "VASP, shifted towards our DFT code", "charge": 0, "energy_eV": 1.48}, "agreement": {"on_the_sign": "they agree", "spread_eV": 0.4, "spread_as_percent_of_the_mean_size": 31}}, "explaining_quantities": {"about": "These are for the first supercell, and the charges that came out stable, except those whose energy is only an estimate. Each functional relaxes from the last one's structure, and stops once it's predicted to gain under 8 meV more (16 in r²SCAN, after its first step), so distances may be a few hundredths of an Å off its own minimum, or still the last one's. One k-point can split bonds that should be equal, by as much as 6% for a soft centre in a narrow gap, and so a splitting of that size doesn't show a real distortion. A guest's move off its site may be false too. Orbitals are Kohn–Sham ones at the supercell's one k-point, which misses the band edges, and count from that functional's own valence-band top with no correction for the cell's charge, so they aren't transition levels. The nearest atoms needn't all be bonded.", "host_band_edges_on_r²SCAN+rVV10's_structure_with_the_mean_potentials_aligned": {"r²SCAN+rVV10": {"valence_band_top_eV": 0.0, "conduction_band_bottom_eV": 1.24}, "HSE06": {"valence_band_top_eV": -0.19, "conduction_band_bottom_eV": 1.43}}, "host_static_permittivity_in_r²SCAN_principal_values": [16.8, 17.2, 20.9], "r²SCAN+rVV10": {"moments_and_shares": "within VASP's atomic spheres", "by_charge": {"+3": {"nearest_atoms_Å": {"S": [2.35, 2.4, 2.41], "Ge": [2.49, 2.52, 2.54]}, "largest_move_of_a_host_atom_Å": 0.69, "the_cell's_moment_μB": 3, "moment_on_the_guest_μB": 2.76, "highest_filled_orbital": {"eV": -0.35, "percent_on_the_guest": 0}, "lowest_empty_orbital": {"eV": 0.58, "percent_on_the_guest": 52}}, "+2": {"nearest_atoms_Å": {"S": [2.34, 2.4, 2.52], "Se": [2.59], "Ge": [2.64, 2.69]}, "largest_move_of_a_host_atom_Å": 0.95, "the_cell's_moment_μB": 4, "moment_on_the_guest_μB": 3.16, "highest_filled_orbital": {"eV": 0.26, "percent_on_the_guest": 44}, "lowest_empty_orbital": {"eV": 0.95, "percent_on_the_guest": 41}}, "+1": {"nearest_atoms_Å": {"S": [2.39, 2.42], "Ge": [2.52, 2.71, 2.83, 2.93], "Se": [2.54]}, "largest_move_of_a_host_atom_Å": 0.42, "the_cell's_moment_μB": 5, "moment_on_the_guest_μB": 3.49, "highest_filled_orbital": {"eV": 0.44, "percent_on_the_guest": 47}, "lowest_empty_orbital": {"eV": 1.23, "percent_on_the_guest": 6}}, "0": {"nearest_atoms_Å": {"S": [2.27, 2.55], "Ge": [2.53, 2.58, 2.62], "Se": [2.62]}, "largest_move_of_a_host_atom_Å": 0.79, "the_cell's_moment_μB": 4, "moment_on_the_guest_μB": 3.14, "highest_filled_orbital": {"eV": 0.69, "percent_on_the_guest": 10}, "lowest_empty_orbital": {"eV": 1.14, "percent_on_the_guest": 14}}, "-1": {"no_atom_moved_in_this_functional": true, "nearest_atoms_Å": {"S": [2.4, 2.47], "Ge": [2.53], "Se": [2.6]}, "largest_move_of_a_host_atom_Å": 2.28, "the_cell's_moment_μB": 5, "moment_on_the_guest_μB": 3.59, "highest_filled_orbital": {"eV": 0.73, "percent_on_the_guest": 60}, "lowest_empty_orbital": {"eV": 1.26, "percent_on_the_guest": 2}}}}, "HSE06": {"moments_and_shares": "Hirshfeld's and Voronoi's, in our DFT code", "by_charge": {"+3": {"is_settled": false, "nearest_atoms_Å": {"S": [2.36, 2.41, 2.42], "Ge": [2.49, 2.53, 2.54]}, "largest_move_of_a_host_atom_Å": 0.68, "the_cell's_moment_μB": 3, "moment_on_the_guest_μB": 3.1, "highest_filled_orbital": {"eV": -0.36, "percent_on_the_guest": 0}, "lowest_empty_orbital": {"eV": 1.11, "percent_on_the_guest": 38}}, "+2": {"is_settled": false, "nearest_atoms_Å": {"S": [2.37, 2.38, 2.55], "Se": [2.61], "Ge": [2.66, 2.72]}, "largest_move_of_a_host_atom_Å": 0.96, "the_cell's_moment_μB": 4, "moment_on_the_guest_μB": 3.53, "highest_filled_orbital": {"eV": 0.05}, "lowest_empty_orbital": {"eV": 1.5, "percent_on_the_guest": 21}}, "+1": {"is_settled": false, "nearest_atoms_Å": {"S": [2.4, 2.44], "Ge": [2.54, 2.74, 2.86, 2.95], "Se": [2.57]}, "largest_move_of_a_host_atom_Å": 0.38, "the_cell's_moment_μB": 5, "moment_on_the_guest_μB": 4.0, "highest_filled_orbital": {"eV": 0.37, "percent_on_the_guest": 33}, "lowest_empty_orbital": {"eV": 1.67, "percent_on_the_guest": 4}}, "-1": {"is_settled": false, "nearest_atoms_Å": {"S": [2.41, 2.49], "Ge": [2.56], "Se": [2.62]}, "largest_move_of_a_host_atom_Å": 2.31, "the_cell's_moment_μB": 5, "moment_on_the_guest_μB": 4.17, "highest_filled_orbital": {"eV": 0.65, "percent_on_the_guest": 46}, "lowest_empty_orbital": {"eV": 1.66, "percent_on_the_guest": 1}}}}, "DD-RSH-CAM": {"moments_and_shares": "Hirshfeld's and Voronoi's, in our DFT code", "by_charge": {"+2": {"nearest_atoms_Å": {"S": [2.38, 2.41, 2.6], "Se": [2.66], "Ge": [2.7, 2.75]}, "largest_move_of_a_host_atom_Å": 1.0, "the_cell's_moment_μB": 4, "moment_on_the_guest_μB": 3.66, "highest_filled_orbital": {"eV": -0.12, "percent_on_the_guest": 6}, "lowest_empty_orbital": {"eV": 1.58, "percent_on_the_guest": 2}}, "+1": {"nearest_atoms_Å": {"S": [2.33, 2.59, 2.72], "Ge": [2.56, 2.65, 2.76]}, "largest_move_of_a_host_atom_Å": 0.75, "the_cell's_moment_μB": 5, "moment_on_the_guest_μB": 3.88, "highest_filled_orbital": {"eV": 0.57, "percent_on_the_guest": 14}, "lowest_empty_orbital": {"eV": 1.47, "percent_on_the_guest": 4}}, "-1": {"nearest_atoms_Å": {"S": [2.42, 2.56], "Ge": [2.57], "Se": [2.63]}, "largest_move_of_a_host_atom_Å": 2.3, "the_cell's_moment_μB": 5, "moment_on_the_guest_μB": 4.29, "highest_filled_orbital": {"eV": 0.58, "percent_on_the_guest": 45}, "lowest_empty_orbital": {"eV": 1.61, "percent_on_the_guest": 1}}}}}, "structure": {"host": {"relaxed_in": "r²SCAN+rVV10", "relaxed_by": "our DFT code", "cell": {"a": 5.773, "b": 5.773, "c": 11.269, "alpha": 101.96, "beta": 101.63, "gamma": 101.46}, "sites": [["Ge", "2i", 0.1141, 0.2519, 0.1172], ["Ge", "2i", 0.2436, 0.6238, 0.6297], ["Ge", "2i", 0.2426, 0.8629, 0.371], ["Ge", "2i", 0.3783, 0.2491, 0.8775], ["Se", "2i", 0.299, 0.2985, 0.3499], ["S", "2i", 0.1939, 0.2135, 0.657], ["S", "2i", 0.2077, 0.6946, 0.1495], ["S", "2i", 0.2966, 0.8087, 0.8512]], "starting_structure": "an ordered model of a disordered alloy, made by putting other elements into a structure from the Materials Project or the Crystallography Open Database and relaxing it with the learned potential PET-OMat"}, "defect_in_r²SCAN+rVV10": {"supercell_vectors_Å": [[2.353, -11.303, 0.0], [-11.546, -0.059, -0.001], [-3.515, 2.827, -10.665]], "the_16_nearest_atoms_from_the_guest_by_charge_Å": {"+3": [["S", 0.97, -0.75, -2.01], ["S", 1.86, 0.59, 1.4], ["S", -0.24, -1.98, 1.34], ["Ge", -1.66, 1.29, 1.33], ["Ge", -1.47, -1.11, -1.72], ["Ge", 0.75, 1.7, -1.74], ["Ge", 2.23, -1.84, 1.17], ["Se", -1.09, 0.85, 3.67], ["S", -2.78, 2.24, -1.81], ["Ge", 0.84, 3.9, 1.05], ["S", 2.98, 2.26, -1.84], ["Ge", -3.67, -1.7, 1.04], ["S", -1.6, 3.6, 1.4], ["S", -1.54, -3.41, -1.88], ["S", -3.9, 0.75, 1.38], ["Ge", -0.85, -1.69, 3.78]], "+2": [["S", 1.77, -1.52, 0.0], ["S", -1.88, 1.46, -0.28], ["S", 1.1, 1.3, 1.86], ["Se", -1.18, -1.33, 1.88], ["Ge", 0.43, 2.26, -1.31], ["Ge", -2.11, -1.05, -1.29], ["Ge", 1.19, -0.94, 2.63], ["Ge", 0.45, -0.4, -3.18], ["Ge", -2.33, 1.79, 2.13], ["S", 3.93, 1.42, -0.21], ["Ge", 4.07, -0.97, -0.52], ["S", -0.62, -4.22, -0.24], ["Ge", 1.77, -3.89, -0.49], ["S", 0.5, 4.36, -0.33], ["Ge", 3.45, 1.7, 2.15], ["S", 2.8, 0.03, -3.41]], "+1": [["S", -0.54, 0.31, -2.3], ["S", 0.28, 1.91, 1.46], ["Ge", 1.64, -1.52, 1.18], ["Se", -1.89, -0.96, 1.41], ["Ge", 1.85, 0.72, -1.85], ["Ge", -0.43, -2.08, -1.86], ["Ge", -2.17, 1.6, 1.15], ["S", 1.11, -0.99, 3.52], ["Se", 1.58, 3.22, -1.97], ["Se", 2.8, -2.41, -1.94], ["Ge", 3.76, 1.51, 1.04], ["Ge", 0.97, 1.46, 3.86], ["Se", -2.96, -2.39, -1.96], ["Ge", -0.77, -4.1, 1.01], ["Ge", -1.68, 3.58, -1.77], ["Se", 4.02, -1.03, 1.3]], "0": [["S", 1.27, -0.98, 1.61], ["Ge", -1.52, 1.32, -1.53], ["S", -0.24, -1.95, -1.62], ["Ge", -2.06, -0.81, 1.33], ["Ge", 0.37, 2.19, 1.38], ["Se", 1.88, 0.82, -1.64], ["Ge", 2.22, -1.73, -1.44], ["Se", -2.8, 2.31, 1.62], ["Se", -1.57, -3.31, 1.61], ["S", -1.05, 0.86, -3.8], ["Se", 2.94, 2.32, 1.6], ["Ge", 1.23, -0.92, 3.96], ["Ge", 1.64, -3.65, 1.44], ["Ge", -3.71, -1.68, -1.31], ["S", -1.55, 3.64, -1.64], ["Ge", 0.85, 3.99, -1.32]], "-1": [["S", 2.37, 0.32, 0.16], ["S", -0.64, 0.34, 2.36], ["Ge", -2.01, -0.06, -1.52], ["Se", -0.03, -2.6, 0.07], ["Se", -1.22, 3.05, 0.16], ["Ge", 2.05, 2.65, -0.13], ["S", 0.94, -1.17, -3.18], ["Ge", 0.03, 2.13, -2.83], ["Ge", 2.74, -0.06, 2.48], ["S", -3.68, 0.38, 0.19], ["Ge", -2.48, -2.97, -0.05], ["Ge", 0.43, -2.93, 2.52], ["Ge", -0.7, 2.75, 2.68], ["Ge", -2.97, -0.09, 2.72], ["S", 1.66, 3.16, 2.25], ["Ge", 3.18, -2.92, -0.15]]}}}, "notes": {"on all the methods": ["Charges from +4 to −4 were calculated, in a supercell of 64 atoms whose images lie 11.5 Å apart. There, at one mean-value k-point, away from Γ, VASP relaxed 348 defect structures with PBEsol, and then, with r²SCAN+rVV10, the best at each charge that the defect held. A relaxation stops, often at its first step in the second functional, once it is predicted to gain under 4 meV more in the first or 8 meV in the second (16 after its first step), and that gain is counted. One that runs out of steps may have up to 50 meV left. The size correction (after Kumagai and Oba) uses a static permittivity of 17 to 21 by axis. Of the structures in PBEsol, 168 began from random places, at charges of +4, +3, +2, +1, 0, −1 and −2, and 24 of these came to no usable end. An earlier best structure at each such charge was also relaxed further in PBEsol, towards a tolerance of 0.2 meV. Where PBEsol left other forms near the best there, the lowest few were relaxed in r²SCAN+rVV10 too. Last, 13 in PBEsol began from the best structure of a nearby charge, which led to a lower state at a charge of −4. That stage, with its finds carried to nearby charges, lowered the first supercell's own state by 0.09 eV at +2, 0.08 eV at +1 and 0.16 eV at −4. Since the first supercell's size can decide between close structures, six more of them, at charges of +3, +2 and +1, were relaxed in r²SCAN+rVV10 in a larger one too. So was one that came of relaxing a winner's structure at a nearby charge in the first supercell, at a charge of +1. For the charge +3 such a structure lies 0.14 eV (9% of HSE06's gap) below the earlier choice there, and 0.05 eV above it in the first supercell. It takes that one's place in both cells. Unless it was supplied later, a structure that was replaced didn't go on to the hybrids, in which it could be the lower. After all that, one more structure was supplied, since other runs of ours suggested a lower state or a further stable charge. At −1 there was one that we had reached by relaxations, at this charge or others, from a starting structure with the guest in a host atom's place and that atom beside it. That one was relaxed in r²SCAN+rVV10 in the first supercell and, if it was sound there, in the larger one, which decides. That lowered r²SCAN+rVV10's own state by 0.20 eV at −1. Each form that we had reached so was also tried in PBEsol at any nearby charge where it seemed promising, and only the best were supplied.", "But for what was supplied, only its likeliest places and some random ones were calculated, so a lower one may have been missed.", "A guest that takes a host atom's site, and leaves that atom between the others, can count as this defect too, but the search often misses such forms. The values aren't compared with those of the two as separate defects, which may cost less.", "At a charge of −1 it has in effect taken one Ge's site in the first supercell, so the atom without a site is the host's.", "Only the nearest neighbours are listed, so longer bonds may be left out.", "Every value leaves out spin–orbit coupling, which in r²SCAN+rVV10 hardly changes the host's gap.", "The host was relaxed with its symmetry kept. On a coarser k-mesh that both codes took, VASP's gap with the supercell's PAW files differs from our DFT code's in HSE06 by +0.005 eV (+0.3%), and in DD-RSH-CAM by +0.045 eV (+2.9%). The conduction-band bottom is set by our DFT code's gap, so depths below it from VASP's cells would change by as much against VASP's own.", "DD-RSH-CAM's share of exact exchange comes from the electronic permittivity in r²SCAN, and wasn't made self-consistent. Fitted to the screening in the random-phase approximation on r²SCAN's bands, its inverse range is 1.26 Å⁻¹.", "The search can still miss a lower structure. In 91 settled defects of a random sample, twelve further random starting structures at each charge that they held lowered the least energy at some Fermi level by over 0.1 eV in 11, in r²SCAN's first supercell. The median of those falls was 0.4 eV (17% of the gap), and the largest 1.9 eV. Counting unstable charges too, 27 of 424 states fell by over 0.1 eV. This record's search had one more round than was tested there, and how often that still misses a structure wasn't measured.", "At a charge of +2, +1 and −4, the search's last stage replaced its earlier state, for a gain of under 0.5 eV. That earlier state could still be the lower in a larger supercell or a hybrid.", "To scale any error here, 0.1 eV is 6.2% of this crystal's gap in HSE06. The tests and other runs of ours that the methods' notes cite mostly used earlier builds of the programs."], "on r²SCAN+rVV10": ["Aligned by the mean electrostatic potential, HSE06's valence-band top lies 0.19 eV below r²SCAN+rVV10's, and its conduction-band bottom 0.19 eV above r²SCAN+rVV10's, whose gap is 1.24 eV with the supercell's settings. Unless it is said below, a deep level stays put while those edges move, so its depth changes by that edge's shift.", "With r²SCAN+rVV10, VASP also relaxed the states that are stable or nearly so in a larger supercell, of 144 atoms whose images lie 15.3 Å apart, and corrected them likewise. That changed their energies by +0.01 eV at +3, +0.08 eV at +2, −0.04 eV at +1, +0.05 eV at 0 and +0.08 eV at −1. In that cell they and the perfect crystal were last relaxed with four k-points in place of one, which by itself changed their energies by up to 0.03 eV, except that a state with a trapped or a widely spread carrier kept one, and takes that change from a state without it. The results include those changes, while the structures and the relaxation that follows a capture are the first cell's. Any other charge takes the change of the nearest one that was repeated, or of that one's earlier structure where the larger cell chose another. Counting from the valence-band top, and with the structures that the larger cell chose, the first cell alone gave (+3/+2) at 0.21 eV; (+2/+1) at 0.68 eV; (+1/0) at 0.90 eV; (0/−1) at 1.12 eV. A still larger cell might move (+2/+1) by up to as much again, either way.", "At a charge of +3, with three unpaired electrons and 89% of the atoms' spin on one Cr, it has 3 S at 2.35 to 2.41 Å and 3 Ge at 2.49 to 2.54 Å. At a charge of +2, with four unpaired electrons and 90% of the atoms' spin on one Cr, it has 3 S at 2.34 to 2.52 Å, 1 Se at 2.59 Å and 2 Ge at 2.64 to 2.69 Å, and 2 Ge atoms have moved 0.8 to 0.9 Å away from it. At a charge of +1, with five unpaired electrons and 88% of the atoms' spin on one Cr, it has 2 S at 2.39 to 2.42 Å, 3 Ge at 2.52 to 2.83 Å and 1 Se at 2.54 Å. At a charge of 0, with four unpaired electrons and 90% of the atoms' spin on one Cr, it has 2 S at 2.27 to 2.55 Å, 3 Ge at 2.53 to 2.62 Å and 1 Se at 2.62 Å, and one S atom has moved 0.8 Å off its site. At a charge of −1, with five unpaired electrons and 89% of the atoms' spin on one Cr, it has 2 S at 2.40 to 2.47 Å, 1 Ge at 2.53 Å and 1 Se at 2.60 Å, and one Ge atom has moved 2.3 Å away from it.", "These energies put the crystal 27 meV per atom above its competing phases of other formulas, which is within the functional's error, so it is taken as level with them, which narrows the chemical potentials' range or fixes them. From its element at 0 K, whatever else that would form, it costs 1.76 eV less.", "At a charge of 0 the defect can capture a hole from the valence-band top, which frees 0.99 eV. The atoms then move, by 9.3 amu^½ Å in mass-weighted distance, and give 0.15 eV to phonons. Of that relaxation, 0.06 eV is the correction for the cell's size, mostly for the ions' polarisation beyond it. The motion and its forces are only those within the cell. By the forces that set off that motion, the phonons' mean energy is 22 meV. Any error in HSE06's gap passes into these energies. This isn't the light of a transition within Cr's own d or f shells, which wasn't calculated. In our tests of an earlier version of this method in GaN, emission peaks were 0.15 to 0.9 eV too low, or 4 to 26% of its gap. In r²SCAN+rVV10 a larger supercell with four k-points makes the relaxation energy 53% higher. Neither cell's value is known to be right. This capture's own is the first cell's, so it and the distance, Huang–Rhys factor, barrier and emission that go with it can't be trusted. The zero-phonon line doesn't depend on it.", "Where Cr has a partly filled d or f shell, its levels are less sure, since r²SCAN misplaces such a shell. That near the valence-band top, and at so high a charge, (+3/+2) may not lie in the gap at all, given the error of the correction for the cell's size.", "At a charge of −2, where it isn't stable, the last carriers may be the band's own, which only so small a cell holds near the defect. The size correction reaches 1.6 eV in the first supercell, so the energy at a charge of +4 is less sure. The charge 0 is stable by only 0.08 eV, which is within this method's error, so it may not be stable at all.", "The chemical potentials rest on energies at 0 K in r²SCAN+rVV10, by our DFT code, of the elements, the host and any competing phases, each relaxed within its symmetry and searched for lower magnetic states in small cells. Those phases were picked from lists of known and predicted crystals by earlier calculations and learned potentials' estimates, so one may have been missed. Unmeasured cells that seem to be only the host with a little of the guest weren't counted."], "on HSE06": ["Our DFT code then relaxed the perfect cell and eleven of the defect's structures in HSE06, on the same lattice but without dispersion forces. The perfect cell's atoms moved by up to 0.02 Å, which gained 0.02 eV, and the defect's structures were given the same moves beforehand. The valence-band top and the gap of 1.64 eV are HSE06's by our DFT code for the crystal's own cell, whose atoms were relaxed likewise, but on a k-mesh and with its symmetry kept. That widened the gap by 0.02 eV.", "At a charge of 0 the relaxation missed a lower structure, that of the next charge, so its levels aren't settled.", "At each structure's end our DFT code searched for a lower electronic state, with the net spin free. The atoms were held in that search, so it can miss a state that is lower only once they have moved. At a charge of −4 it found a state 0.17 eV lower, with a net moment of 2.0 μB, which isn't counted, since a carrier is in a band or a wide orbital there, which gains too much by exchange with itself in so small a cell.", "At a charge of +1 the defect was also relaxed from the structure and spin that it has in DD-RSH-CAM, which gave no clearly lower state that it holds tightly. Last, this hybrid relaxed the defect straight from each supplied structure. At −1 that gave the state that counts, whose gain on relaxing is from there.", "With r²SCAN+rVV10, VASP also relaxed the states that are stable or nearly so in a larger supercell, of 144 atoms whose images lie 15.3 Å apart, and corrected them likewise. That changed their energies by +0.01 eV at +3, +0.08 eV at +2, −0.04 eV at +1, +0.05 eV at 0 and +0.08 eV at −1. In that cell they and the perfect crystal were last relaxed with four k-points in place of one, which by itself changed their energies by up to 0.03 eV, except that a state with a trapped or a widely spread carrier kept one, and takes that change from a state without it. HSE06 wasn't run in that cell, and its energies at those charges are given the same changes. A still larger cell might move a level by up to as much again, either way. Any other charge takes the change of the nearest one that was repeated, or of that one's earlier structure where the larger cell chose another.", "As the Fermi level rises through the gap, the defect's charge seems to go from +3 to +2, then +1, then −1. (+3/+2) lies 0.18 eV above the valence-band top and 1.45 eV below the conduction-band bottom. (+2/+1) lies 0.59 eV above the valence-band top and 1.04 eV below the conduction-band bottom. (+1/−1) isn't settled, and came out 1.08 eV above the valence-band top and 0.56 eV below the conduction-band bottom. It takes more than one electron at once (negative U), and there the charge 0 lies 0.13 eV higher.", "Counting from the valence-band top, the study from r²SCAN+rVV10's energies, in HSE06's gap of 1.62 eV on r²SCAN's structure, has (+3/+2) at 0.28 eV; (+2/+1) at 0.56 eV; (+1/0) at 0.99 eV; (0/−1) at 1.14 eV.", "At a charge of +3, with three unpaired electrons and 89% of the atoms' spin on one Cr, it has 3 S at 2.36 to 2.42 Å and 3 Ge at 2.49 to 2.54 Å. At a charge of +2, with four unpaired electrons and 88% of the atoms' spin on one Cr, it has 3 S at 2.37 to 2.55 Å, 1 Se at 2.61 Å and 2 Ge at 2.66 to 2.72 Å, and 2 Ge atoms have moved 0.8 to 1.0 Å away from it. At a charge of +1, with five unpaired electrons and 80% of the atoms' spin on one Cr, it has 2 S at 2.40 to 2.44 Å, 3 Ge at 2.54 to 2.86 Å and 1 Se at 2.57 Å. At a charge of −1, with five unpaired electrons and 83% of the atoms' spin on one Cr, it has 2 S at 2.41 to 2.49 Å, 1 Ge at 2.56 Å and 1 Se at 2.62 Å, and one Ge atom has moved 2.3 Å away from it.", "The defect's own relaxation in HSE06 gained 0.05 eV at +4, 0.02 eV at +3, 0.04 eV at +2, 0.03 eV at +1, 0.03 eV at 0, 0.03 eV at −1, 0.07 eV at −2 and 0.03 eV at −4.", "The following capture's numbers are only for information, and aren't settled, since one of its two states isn't counted as stable. At a charge of −1 the defect can capture a hole from the valence-band top, which frees 0.95 eV. Its luminescence isn't settled, since with the atoms held the charge of 0 came out below its relaxed state, so these numbers are only for information. The relaxation is −0.05 eV within the cell, and 0.01 eV with the correction for its size, which would put the emission's peak at 0.94 eV. This capture is at the level (0/−1), 0.95 eV above the valence-band top and 0.68 eV below the conduction-band bottom. That isn't among the levels above, since the state at a charge of 0 misses being stable by 0.13 eV where it comes nearest. In that state, with four unpaired electrons and 87% of the atoms' spin on one Cr, it has 2 S at 2.28 to 2.60 Å, 3 Ge at 2.55 to 2.65 Å and 1 Se at 2.66 Å, and one S atom has moved 0.8 Å off its site. The guest has a host atom's site at a charge of −1 but not at 0, so the zero-phonon line and any relaxation energy include that rearrangement, which a capture may not bring about.", "Where Cr has a partly filled d or f shell, its levels are less sure, since its starting structures and spins come mostly from semilocal functionals, and a hybrid too can misplace such a shell. That near the valence-band top, and at so high a charge, (+3/+2) may not lie in the gap at all, given the error of the correction for the cell's size."], "on DD-RSH-CAM": ["Our DFT code then relaxed the perfect cell and ten of the defect's structures in DD-RSH-CAM, on the same lattice but without dispersion forces. The perfect cell's atoms moved by up to 0.01 Å, which gained 0.01 eV, and the defect's structures were given the same moves beforehand. The valence-band top and the gap of 1.57 eV are DD-RSH-CAM's by our DFT code for the crystal's own cell, whose atoms were relaxed likewise, but on a k-mesh and with its symmetry kept. That widened the gap by 0.01 eV. DD-RSH-CAM's share of exact exchange falls from 100% at short range to 9% at long range, which is the inverse of the crystal's electronic permittivity, and is half way between at 0.4 Å.", "At each structure's end our DFT code searched for a lower electronic state, with the net spin free. The atoms were held in that search, so it can miss a state that is lower only once they have moved. At a charge of +1 the state that counts is that search's, with five unpaired electrons, and lies 0.14 eV below the state with three unpaired electrons from which the search began, which is part of its gain on relaxing. At a charge of −4 it found a state 1.92 eV lower, with a net moment of 4.0 μB, which isn't counted, since a carrier is in a band or a wide orbital there, which gains too much by exchange with itself in so small a cell.", "Last, this hybrid relaxed the defect straight from each supplied structure. At −1 that gave the state that counts, whose gain on relaxing is from there.", "With r²SCAN+rVV10, VASP also relaxed the states that are stable or nearly so in a larger supercell, of 144 atoms whose images lie 15.3 Å apart, and corrected them likewise. That changed their energies by +0.01 eV at +3, +0.08 eV at +2, −0.04 eV at +1, +0.05 eV at 0 and +0.08 eV at −1. In that cell they and the perfect crystal were last relaxed with four k-points in place of one, which by itself changed their energies by up to 0.03 eV, except that a state with a trapped or a widely spread carrier kept one, and takes that change from a state without it. DD-RSH-CAM wasn't run in that cell, and its energies at those charges are given the same changes. A still larger cell might move a level by up to as much again, either way. Any other charge takes the change of the nearest one that was repeated, or of that one's earlier structure where the larger cell chose another.", "As the Fermi level rises through the gap, the defect's charge goes from +2 to +1, then −1. (+2/+1) lies 0.76 eV above the valence-band top and 0.81 eV below the conduction-band bottom. (+1/−1) lies 1.05 eV above the valence-band top and 0.53 eV below the conduction-band bottom. It takes more than one electron at once (negative U), and there the charge 0 lies 0.15 eV higher.", "Counting from the valence-band top, the study from r²SCAN+rVV10's energies, in HSE06's gap of 1.6 eV, has (+3/+2) at 0.28 eV; (+2/+1) at 0.56 eV; (+1/0) at 0.99 eV; (0/−1) at 1.14 eV. That puts (+3/+2) 1.34 eV, (+2/+1) 1.05 eV, (+1/0) 0.63 eV and (0/−1) 0.47 eV below HSE06's conduction-band bottom.", "At a charge of +2, with four unpaired electrons and 91% of the atoms' spin on one Cr, it has 3 S at 2.38 to 2.60 Å, 1 Se at 2.66 Å and 2 Ge at 2.70 to 2.75 Å, and 2 Ge atoms have moved 0.9 to 1.0 Å away from it. At a charge of +1, with five unpaired electrons and 77% of the atoms' spin on one Cr, it has 3 S at 2.33 to 2.72 Å and 3 Ge at 2.56 to 2.76 Å, and one S atom has moved 0.7 Å away from it. At a charge of −1, with five unpaired electrons and 86% of the atoms' spin on one Cr, it has 2 S at 2.42 to 2.56 Å, 1 Ge at 2.57 Å and 1 Se at 2.63 Å, and one Ge atom has moved 2.3 Å away from it.", "In DD-RSH-CAM some of the charge is in a band at a charge of −2, so that state is left out.", "The defect's own relaxation in DD-RSH-CAM gained 0.15 eV at +4, 0.04 eV at +3, 0.09 eV at +2, 0.28 eV at +1, 0.11 eV at 0, 0.07 eV at −1 and 0.63 eV at −4.", "At a charge of +2 the defect can capture an electron from the conduction-band bottom, which frees 0.81 eV. The atoms then rearrange, by 26.9 amu^½ Å in mass-weighted distance. An atom moves by 1.5 Å or more, even to the nearest copy of the final structure. Any error in DD-RSH-CAM's gap passes into these energies. With the atoms held, the captured electron's level lies near its band as the supercell's own run has that, which needn't be at the edge from which these energies count. So it may be mixed with that band's states, which would weaken the forces, and the relaxation energy, the phonons' energy, the Huang–Rhys factor, the barrier and any emission aren't settled. One pair of parabolas doesn't describe so long a move, so the phonons' energy, the Huang–Rhys factor and the barrier can't be trusted. This isn't the light of a transition within Cr's own d or f shells, which wasn't calculated. This hybrid's light, as it's calculated here, wasn't checked against measurement.", "Where Cr has a partly filled d or f shell, its levels are less sure, since its starting structures and spins come mostly from semilocal functionals, and a hybrid too can misplace such a shell."]}, "run_times": ["HSE06 single point, with a search for lower states, in our DFT code (64 atoms): 266 s on 8 vCPUs (AMD EPYC).", "HSE06 relaxation, with a search for lower states, in our DFT code, 11 runs (64 to 65 atoms): 458 to 3,645 s each on 8 vCPUs (AMD EPYC, Intel Xeon).", "HSE06 band edges of the host in our DFT code, 2 runs (16 atoms): 74 to 84 s each on 16 vCPUs (Intel Xeon).", "HSE06 relaxation of the host's own cell in our DFT code (16 atoms): 64 s on 8 vCPUs (Intel Xeon).", "DD-RSH-CAM single point, with a search for lower states, in our DFT code, 2 runs (64 to 65 atoms): 887 to 1,151 s each on 8 vCPUs (AMD EPYC, Intel Xeon).", "DD-RSH-CAM relaxation, with a search for lower states, in our DFT code, 12 runs (64 to 65 atoms): 534 to 4,613 s each on 8 vCPUs (AMD EPYC, Intel Xeon).", "DD-RSH-CAM band edges of the host in our DFT code, 2 runs (16 atoms): 119 to 123 s each on 16 vCPUs (Intel Xeon).", "DD-RSH-CAM relaxation of the host's own cell in our DFT code (16 atoms): 215 s on 8 vCPUs (Intel Xeon).", "HSE06 relaxation, with a search for lower states, in our DFT code (65 atoms): 22 s on one H100.", "HSE06 single point, with a search for lower states, in our DFT code (65 atoms): 20 s on one H100.", "DD-RSH-CAM relaxation, with a search for lower states, in our DFT code (65 atoms): 37 s on one H100.", "HSE06 single point of a reference in our DFT code (2 atoms): 29 s on 8 vCPUs (AMD EPYC).", "r²SCAN+rVV10 single point, with a search for lower states, in our DFT code, 6 runs (64 to 65 atoms): 55 to 131 s each on 8 vCPUs (AMD EPYC).", "r²SCAN+rVV10 single point of a reference in our DFT code (2 atoms): 6 s on 8 vCPUs (AMD EPYC)."]}